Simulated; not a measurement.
{"formula": "Ta2MoPt", "space_group": "P4/mmm", "property": "electric field gradients and quadrupole couplings", "method": {"name": "r²SCAN", "program": "dft", "known_error": "These runs use's own PAW data, which differ from the ground state's."}, "notes": ["The gradients are for atoms at rest. Vzz is the tensor's principal value of largest size. A coupling is the size of eQVzz/h, for the isotope's tabulated quadrupole moment Q (Stone, IAEA, INDC(NDS)-0833, 2021).", "Spin–orbit coupling is left out, which can move the gradients at and beside Ta and Pt. In our tests it moved some heavy elements' by next to nothing, and Bi's in Bi₂Se₃ by over half.", "We haven't compared a gradient at Pt with measurement, so the known error doesn't cover it."], "caution": "Some of these results are doubtful; see the notes after them.", "values": {"sites": {"Ta": {"Vzz_1e21_V_per_m2": -4.99, "asymmetry": 0.34, "isotope": "181Ta", "quadrupole_coupling_size_MHz": 383, "highest_NQR_line_MHz": 81.0}, "Mo": {"Vzz_1e21_V_per_m2": -5.86, "asymmetry": 0.0, "isotope": "95Mo", "quadrupole_coupling_size_MHz": 3.12, "highest_NQR_line_MHz": 0.935}, "Pt": {"Vzz_1e21_V_per_m2": 5.83, "asymmetry": 0.0, "Vzz_axis": "along c"}}}, "structure": {"cell": {"a": 4.404, "c": 3.42}, "sites": [["Ta", "2e", 0, 0.5, 0.5], ["Mo", "1a", 0, 0, 0], ["Pt", "1c", 0.5, 0.5, 0]], "relaxed_in": "r²SCAN", "starting_structure": "a calculated one from the Alexandria database"}, "ground_state": {"method": "r²SCAN", "program": "dft", "energy_above_hull_meV_per_atom": 82, "magnetic_order": "none"}, "notes_on_the_results": {"notes": ["By Löwdin's projections in the DFT code, Pt's d orbitals hold 8.77 electrons, and dxy + dx²−y² − (dxz + dyz)/2 − dz² is −0.04, with z along the axis of Vzz. These counts move charge from anions to cations, so they compare only between sites with like neighbours, and to about 0.03 electron. A positive imbalance makes Vzz more positive, but uneven p orbitals, which aren't counted, often outweigh it.", "The gradient at Pt is what is left of large parts that cancel.", "At Ta and Mo, a coarser mesh of k-points may change the gradient by up to a quarter, or by 0.04 × 10²¹ V/m² where it is small."]}, "run_times": {"this_property": ["r²SCAN single point with electric field gradients (4 atoms, 14,904 k-points): 2.2 min on 4 vCPUs (Intel Xeon).", "r²SCAN single point with electric field gradients on a coarser k-mesh as a check (4 atoms, 5,746 k-points): 55 s on 4 vCPUs (Intel Xeon).", "r²SCAN single point (4 atoms, 3,146 k-points): 26 s on 4 vCPUs (Intel Xeon).", "Together these used 14 vCPU-minutes."]}}